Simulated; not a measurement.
{"formula": "ScNiPt2", "space_group": "P4/mmm", "property": "relaxed structure and formation energy", "method": {"name": "r²SCAN", "program": "our DFT code", "known_error": "On magnetic metals in our tests, it missed measured formation enthalpies by 0.08 eV per atom and volumes by 2% on average. Its competing phases and elements may have used any of our builds. Put on one zero, their energies agreed within 0.13 meV per atom in nine of ten, but about one magnetic run in fifty ended in another state."}, "notes": ["A learned potential took the relaxation's first steps, and DFT finished it. No distortion of lower symmetry was looked for, except any that an order of spins or orbitals brings, so the crystal may be unstable against one.", "The values with spin–orbit coupling rest on a further run, with no atom moved and the spins started along c. All the others leave it out. In our tests on six compounds, our DFT code and VASP differed by 0.01 eV per atom on average in the coupling's effect on the formation energy.", "The hull is built from a list of measured and predicted phases of these elements, in the same method. Most of those were relaxed by a learned potential and then loosely by DFT, which in a few left the potential's cell as it was.", "In our tests the cohesive energies of 22 transition metals missed by 0.4 eV per atom on average, and a compound carries its elements' errors in proportion.", "The states at the Fermi level are averaged over about 0.1 eV.", "The formation energy is relative to hcp Sc (ferromagnetic in r²SCAN, unlike the real metal; the moments lower that metal by about 40 meV per Sc atom), ferromagnetic fcc Ni and fcc Pt.", "Our list of phases has no other structure of this formula, so none was compared.", "r²SCAN can give a metal moments that are too large, or that the real one lacks, and can choose the wrong order."], "structure": {"cell": {"a": 3.937, "c": 3.805}, "sites": [["Sc", "1a", 0, 0, 0], ["Ni", "1c", 0.5, 0.5, 0], ["Pt", "2e", 0, 0.5, 0.5]], "relaxed_in": "r²SCAN", "before_relaxation": {"source": "a calculated one from the Alexandria database", "space_group": "P4/mmm", "cell": {"a": 3.964, "c": 3.851}, "sites": [["Sc", "1a", 0, 0, 0], ["Ni", "1c", 0.5, 0.5, 0], ["Pt", "2e", 0, 0.5, 0.5]]}}, "values": {"formation_energy_eV_per_atom": -0.937, "energy_above_hull_meV_per_atom": 0, "cohesive_energy_eV_per_atom": 5.95, "band_gap_eV": 0.0, "states_at_fermi_level_per_eV_per_atom": 0.51, "unenhanced_sommerfeld_coefficient_mJ_per_K2_per_mol_of_atoms": 1.21, "density_g_per_cm3": 13.9, "volume_Å3_per_atom": 14.75, "magnetic_order": "ferromagnetic", "kind_of_order_is_decided_in_this_method": true, "net_moment_μB_per_formula_unit": 0.63, "formation_energy_with_spin_orbit_eV_per_atom": -0.917, "band_gap_with_spin_orbit_eV": 0.0, "states_at_fermi_level_with_spin_orbit_per_eV_per_atom": 0.49, "dimensions_of_bonding": 3, "is_polar": false, "nearest_neighbours_Å": {"Ni–Pt": 2.74, "Sc–Pt": 2.74}, "neighbours": {"Sc": "8 Pt at 2.74 Å and 4 Ni at 2.78 Å [cuboctahedron]", "Ni": "8 Pt at 2.74 Å and 4 Sc at 2.78 Å [cuboctahedron]", "Pt": "4 Sc at 2.74 Å, 4 Ni at 2.74 Å and 4 Pt at 2.78 Å [cuboctahedron]"}, "shortest_distances_of_other_pairs_Å": {"Sc–Sc": 3.81, "Ni–Ni": 3.81}, "lowest_mixture_of_other_formulas": [{"formula": "ScPt2", "space_group": "I4_1/amd", "share_of_atoms": 0.75, "formation_energy_eV_per_atom": -1.218, "structure_is_from": "Alexandria"}, {"formula": "Ni", "share_of_atoms": 0.25}], "energy_above_that_mixture_meV_per_atom": -24}, "notes_on_the_results": {"notes": ["The relaxed crystal is itself among the listed phases, one from OQMD."]}, "run_times": {"relaxation_and_ground_state": ["The learned potential PET-OMat, first guess at the structure, which DFT may not use (4 atoms): 12 s on 4 vCPUs (AMD EPYC).", "Our DFT code, r²SCAN single point, 14 runs: from 5 s (4 atoms, 150 k-points, spin-polarised) to 38 s (16 atoms, 196 k-points, spin-polarised, light settings) on 4 vCPUs (AMD EPYC), summing to 3.5 min.", "Our DFT code, r²SCAN single point (16 atoms, 864 k-points, spin-polarised): 41 s on 16 vCPUs (AMD EPYC).", "Our DFT code, r²SCAN relaxation (4 atoms, 600 k-points, spin-polarised, 4 steps): 14 s on 4 vCPUs (AMD EPYC).", "Our DFT code, r²SCAN relaxation, 4 runs (spin-polarised, 4 steps): from 11 s (8 atoms, 810 k-points) to 59 s (16 atoms, 864 k-points) on 16 vCPUs (AMD EPYC), summing to 97 s.", "Our DFT code, r²SCAN single point with band energies (4 atoms, 3,456 k-points, bands at 333 k-points, spin-polarised): 13 s on 16 vCPUs (AMD EPYC).", "Our DFT code, r²SCAN single point with density of states (4 atoms, 2,304 k-points, spin-polarised): 23 s on 4 vCPUs (AMD EPYC).", "Our DFT code, r²SCAN+SOC single point with density of states (4 atoms, 2,304 k-points): 22 s on 16 vCPUs (AMD EPYC).", "Together these used 64 vCPU-minutes."]}}